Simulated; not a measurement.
{"material": "Fm-3m LaSe(100) on C2/m TiO(20-1)", "family": "joints between two conductors", "design": {"substrate": "TiO", "film": "LaSe", "fit": 1}, "method": "One abrupt interface between two stoichiometric slabs in vacuum, at 0 K, with the film strained to the substrate. Indices are on the axes of each space group's standard setting. Each crystal was relaxed beforehand in r²SCAN+rVV10 in VASP. The learned potential PET-MAD ranked its faces and endings, and with D3 chose the arrangement, and but for magnetic metals and some other magnets set the film's thinning and inner displacements and each slab's far face, which DFT holds as they are. r²SCAN+rVV10 in our DFT code (PAW, 480 eV, dipole correction) relaxed up to 6 Å on each side of the interface, and the same atoms of each slab alone, for up to three pairs of endings. The values are those of the pair with the highest work of separation less the cost of its two cuts, which is the potential's less what the bare slabs gain in DFT.", "check_against_measurements": {"summary": "The works were compared with published values for 30 pairs. The 6 pairs of solid elements, whose values rest on estimated surface energies, were 0.27 J/m² off (root mean square), but the 24 of a metal on a carbide, nitride or boride, mostly measured as liquid drops and then raised by 28% (the median by which the solid metals' calculated surface energies exceed their liquids' measured surface tensions), were 1.3 J/m² too high on average, and their differences hardly beat predicting none (1.15 against 1.26 J/m²). The work functions of 41 faces, nearly all of elements, were 0.31 eV off, and 0.11 eV too low on average. Works between other compounds, and the distance, are unchecked. About a fifth of the library was added after this comparison: most of its magnets, ordered alloys and semimetals, every crystal of over 24 atoms, and those with Pr, Nd or a noble gas.", "properties": {"work of separation": {"bar": "missed, with an error in a change of 1.18 J/m², against a bar of 0.45 and 1.44 for predicting no change", "least_change_taken_as_resolved": "1.45 J/m²"}, "contact potential": {"bar": "missed, with an error in a change of 0.41 eV, against a bar of 0.30 and 0.82 for predicting no change", "least_change_taken_as_resolved": "0.45 eV"}}}, "warnings": ["Nothing tests how far the two crystals would react in time, or whether this interface could be grown. Other faces, endings or oxygen contents can give very different values."], "substrate": {"formula": "TiO", "space_group": "C2/m", "lattice_lengths_A": [9.291, 4.128, 5.825], "face": "(20-1)", "cells_in_the_ending": 1, "outer_planes_before_relaxing": "TiO₃, Ti at 0.3 Å, Ti₃O₂ at 2.2 Å", "on_the_relaxed_bare_face": "each element's outermost atom lies at a depth of 0.0 Å for O and 0.1 Å for Ti", "bare_work_function_eV": 2.54}, "film": {"formula": "LaSe", "space_group": "Fm-3m", "lattice_lengths_A": [6.083, 6.083, 6.083], "face": "(100)", "cells_in_the_ending": 1, "outer_planes_before_relaxing": "LaSe, LaSe at 3.0 Å", "on_the_relaxed_bare_face": "each element's outermost atom lies at a depth of 0.0 Å for Se and 0.3 Å for La", "note": "The lattice lengths are the unstrained crystal's, and the bare levels the strained film's.", "bare_work_function_eV": 2.3}, "fit": "4 cells of LaSe(100) on 3 of TiO(20-1), with [01-1] along [132], in 77.7 Å² and 122 atoms; the film is strained by +3.1% and +1.8% in the plane and −0.7% along its normal", "values": {"work_of_separation_J_per_m2": 1.17, "shortest_distance_across_A": 2.49, "contact_potential_eV": -0.24}, "standard_errors": {}, "definitions": {"work_of_separation_J_per_m2": "The energy to part the interface into two relaxed slabs, with the film still strained.", "shortest_distance_across_A": "The shortest distance between an atom of the substrate and one of the film.", "contact_potential_eV": "The film's work function less the substrate's, on the bare faces that join."}, "search": ["the learned potential PET-MAD, with D3's dispersion, relaxed 32 placings of 2 pairs of endings, and has a work of separation of 1.23 J/m² for this one", "TiO ends, before relaxing and in one cell of its face, in TiO₃, Ti at 0.3 Å, Ti₃O₂ at 2.2 Å", "LaSe ends, before relaxing and in one cell of its face, in LaSe, LaSe at 3.0 Å"], "other_endings": ["in the same DFT with TiO ending in Ti₃O₂, TiO₃ at 2.1 Å, Ti at 2.3 Å, which ranks 0.21 J/m² behind: contact potential −0.51 eV and work of separation 0.98 J/m², with a bare work function of 2.82 eV for TiO and La–O nearest across (its joined cell's furthest atom, of O, moved 0.36 Å)"], "bonding": "shortest distance across 2.49 Å (La–O, the film's atom first); contacts within 1.17 times their covalent radii and 0.7 Å of both atoms' shortest: La–O 11.6 per nm² at 2.49–2.87 Å, Se–Ti 2.6 per nm² at 2.82–2.84 Å, La–Ti 5.1 per nm² at 3.17–3.18 Å", "structure": {"cell_A": [[6.192, 6.272, 0.0], [-6.192, 6.272, 0.0], [0.0, 0.0, 35.84]], "symbols": "O Ti Ti Ti O Ti O O O Ti O Ti Ti Ti O Ti O O O Ti O Ti Ti Ti O Ti O O O Ti O Ti Ti Ti O Ti O O O Ti O Ti Ti Ti O Ti O O O Ti O Ti Ti Ti O Ti O O O Ti O Ti Ti Ti O Ti O O O Ti O Ti Ti Ti O Ti O O O Ti O Ti Ti Ti O Ti O O O Ti La Se La Se La Se La Se La Se La Se La Se La Se La Se La Se La Se La Se La Se La Se La Se La Se", "substrate_atoms": 90, "positions_from_the_learned_potential_A": [[-0.01, 10.38, 6.72], [-0.01, 8.3, 7.07], [-0.01, 12.4, 7.05], [2.06, 10.34, 7.13], [2.06, 8.22, 6.74], [-4.13, 6.11, 8.92], [0.0, 8.25, 9.06], [2.05, 10.35, 9.06], [-0.01, 12.47, 9.06], [2.06, 8.32, 8.97], [-4.13, 6.15, 11.05], [2.06, 10.31, 11.08], [-0.01, 8.26, 11.1], [0.0, 12.48, 11.12], [-0.0, 10.36, 11.17], [2.06, 8.17, 13.01], [2.07, 10.31, 13.13], [0.0, 12.45, 13.16], [-0.01, 8.31, 13.13], [-0.01, 10.44, 13.28], [2.07, 8.25, 15.09], [0.01, 12.43, 15.22], [2.06, 10.38, 15.17], [-0.01, 8.29, 15.17], [-4.13, 6.24, 15.26], [-0.0, 10.25, 17.02], [-0.0, 12.34, 17.36], [0.12, 8.28, 17.19], [2.07, 10.24, 17.21], [-0.05, 6.34, 17.14], [2.06, 4.11, 6.72], [-4.14, 8.3, 7.07], [2.05, 6.13, 7.05], [-2.07, 10.34, 7.13], [-2.07, 8.22, 6.74], [4.12, 6.11, 8.92], [-4.13, 8.25, 9.06], [-2.07, 10.35, 9.06], [2.06, 6.2, 9.06], [-2.06, 8.32, 8.97], [4.13, 6.15, 11.05], [-2.06, 10.31, 11.08], [-4.13, 8.26, 11.1], [2.07, 6.21, 11.12], [2.06, 4.09, 11.17], [-2.09, 8.18, 13.06], [-2.07, 10.3, 13.17], [2.06, 6.16, 13.13], [-4.13, 8.31, 13.2], [2.07, 4.15, 13.27], [-2.08, 8.26, 15.19], [2.07, 6.13, 15.19], [-2.09, 10.35, 15.27], [-4.12, 8.33, 15.41], [4.13, 6.18, 15.13], [2.07, 4.14, 17.3], [2.07, 6.28, 17.26], [-4.13, 8.24, 17.43], [4.17, 4.23, 17.4], [-4.12, 6.07, 17.34], [-2.07, 4.11, 6.72], [4.12, 8.3, 7.07], [-2.08, 6.13, 7.05], [-0.01, 4.07, 7.13], [-0.01, 1.95, 6.74], [-0.0, 6.11, 8.92], [4.13, 8.25, 9.06], [-0.01, 4.08, 9.06], [-2.07, 6.2, 9.06], [-0.0, 2.05, 8.97], [0.0, 6.15, 11.05], [0.0, 4.04, 11.08], [4.12, 8.26, 11.1], [-2.06, 6.21, 11.12], [-2.06, 4.09, 11.17], [0.03, 1.91, 13.06], [0.01, 4.03, 13.17], [-2.07, 6.18, 13.16], [4.14, 8.31, 13.13], [-2.05, 4.17, 13.28], [0.02, 1.98, 15.19], [-2.07, 6.16, 15.22], [0.02, 4.08, 15.27], [4.14, 8.29, 15.17], [0.01, 6.18, 15.14], [-2.05, 3.98, 17.02], [-2.06, 6.07, 17.36], [4.01, 8.28, 17.19], [-0.03, 4.24, 17.4], [4.18, 6.33, 17.14], [2.07, 4.95, 28.84], [-1.02, 4.95, 29.12], [-1.02, 4.95, 26.01], [2.08, 4.95, 25.97], [2.07, 4.96, 23.0], [-1.02, 4.94, 22.92], [-1.0, 4.91, 19.87], [2.07, 4.87, 20.01], [-1.02, 1.82, 28.84], [2.07, 8.09, 29.12], [2.08, 8.09, 26.01], [-1.02, 1.81, 25.97], [-1.04, 1.81, 23.01], [2.07, 8.09, 22.89], [2.07, 8.29, 18.77], [-1.06, 1.77, 20.04], [-1.02, 8.09, 28.84], [-4.12, 8.09, 29.12], [-4.12, 8.09, 26.01], [-1.02, 8.09, 25.97], [-1.0, 8.08, 23.01], [-4.12, 8.09, 22.93], [-4.13, 8.13, 19.82], [-0.99, 8.04, 20.04], [-4.12, 4.95, 28.84], [-1.02, 11.22, 29.12], [-1.02, 11.22, 26.01], [-4.12, 4.95, 25.97], [-4.12, 4.95, 23.0], [-1.02, 11.21, 22.92], [-1.04, 11.18, 19.87], [-4.12, 5.11, 20.0]], "relaxed_positions_A": [[-0.01, 10.38, 6.72], [-0.01, 8.3, 7.07], [-0.01, 12.4, 7.05], [2.06, 10.34, 7.13], [2.06, 8.22, 6.74], [-4.13, 6.11, 8.92], [0.0, 8.25, 9.06], [2.05, 10.35, 9.06], [-0.01, 12.47, 9.06], [2.06, 8.32, 8.97], [-4.13, 6.15, 11.05], [2.06, 10.31, 11.08], [-0.01, 8.26, 11.1], [0.0, 12.48, 11.12], [-0.0, 10.36, 11.17], [2.06, 8.17, 12.95], [2.06, 10.3, 13.12], [0.01, 12.47, 13.17], [-0.01, 8.39, 13.12], [-0.02, 10.5, 13.3], [2.06, 8.3, 15.05], [0.0, 12.46, 15.25], [2.06, 10.43, 15.14], [-0.0, 8.38, 15.18], [-4.13, 6.28, 15.31], [-0.01, 10.29, 17.05], [-0.02, 12.37, 17.37], [0.19, 8.36, 17.21], [2.06, 10.45, 17.16], [-0.0, 6.45, 17.17], [2.06, 4.11, 6.72], [-4.14, 8.3, 7.07], [2.05, 6.13, 7.05], [-2.07, 10.34, 7.13], [-2.07, 8.22, 6.74], [4.12, 6.11, 8.92], [-4.13, 8.25, 9.06], [-2.07, 10.35, 9.06], [2.06, 6.2, 9.06], [-2.06, 8.32, 8.97], [4.13, 6.15, 11.05], [-2.06, 10.31, 11.08], [-4.13, 8.26, 11.1], [2.07, 6.21, 11.12], [2.06, 4.09, 11.17], [-2.08, 8.16, 13.01], [-2.07, 10.28, 13.17], [2.06, 6.2, 13.14], [-4.13, 8.39, 13.2], [2.06, 4.22, 13.28], [-2.08, 8.31, 15.15], [2.06, 6.17, 15.21], [-2.09, 10.41, 15.26], [-4.13, 8.4, 15.37], [4.13, 6.24, 15.16], [2.06, 4.09, 17.32], [2.06, 6.29, 17.26], [-4.13, 8.33, 17.45], [4.16, 4.35, 17.37], [-4.13, 6.3, 17.38], [-2.07, 4.11, 6.72], [4.12, 8.3, 7.07], [-2.08, 6.13, 7.05], [-0.01, 4.07, 7.13], [-0.01, 1.95, 6.74], [-0.0, 6.11, 8.92], [4.13, 8.25, 9.06], [-0.01, 4.08, 9.06], [-2.07, 6.2, 9.06], [0.0, 2.05, 8.97], [0.0, 6.15, 11.05], [0.0, 4.04, 11.08], [4.12, 8.26, 11.1], [-2.06, 6.21, 11.12], [-2.06, 4.09, 11.17], [0.02, 1.89, 13.01], [0.01, 4.01, 13.17], [-2.08, 6.2, 13.17], [4.13, 8.39, 13.12], [-2.05, 4.23, 13.3], [0.01, 2.03, 15.15], [-2.07, 6.19, 15.25], [0.03, 4.14, 15.26], [4.13, 8.38, 15.18], [-0.0, 6.24, 15.16], [-2.06, 4.01, 17.05], [-2.04, 6.09, 17.37], [3.93, 8.36, 17.21], [-0.03, 4.35, 17.37], [4.13, 6.45, 17.17], [2.06, 5.09, 28.85], [-1.03, 5.09, 29.13], [-1.03, 5.09, 26.02], [2.07, 5.09, 25.98], [2.07, 5.11, 23.02], [-1.03, 5.09, 22.93], [-1.03, 5.11, 19.86], [2.06, 5.05, 20.0], [-1.03, 1.95, 28.85], [2.06, 8.22, 29.13], [2.07, 8.22, 26.02], [-1.03, 1.95, 25.98], [-1.07, 1.95, 23.01], [2.07, 8.24, 22.82], [2.06, 8.36, 18.94], [-1.03, 1.97, 20.05], [-1.03, 8.22, 28.85], [-4.13, 8.22, 29.13], [-4.13, 8.22, 26.02], [-1.03, 8.22, 25.98], [-0.99, 8.22, 23.01], [-4.13, 8.23, 22.96], [-4.13, 8.28, 19.93], [-1.03, 8.24, 20.05], [-4.13, 5.09, 28.85], [-1.03, 11.36, 29.13], [-1.03, 11.36, 26.02], [-4.13, 5.09, 25.98], [-4.13, 5.09, 23.01], [-1.03, 11.36, 22.93], [-1.04, 11.38, 19.86], [-4.13, 5.22, 19.98]], "largest_force_eV_per_A": 0.06}, "run_times": ["structure search with the learned potential PET-MAD and D3 (122 atoms): 164 s on 16 vCPUs (AMD EPYC).", "r²SCAN+rVV10 relaxation of a slab in our DFT code, 5 runs (32 to 122 atoms): 35 to 492 s each on 16 vCPUs (AMD EPYC).", "r²SCAN+rVV10 single point of a slab in our DFT code, 5 runs (32 to 122 atoms): 42 to 271 s each on 16 vCPUs (AMD EPYC, Intel Xeon)."]}